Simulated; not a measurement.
{"formula": "GaAlAs2", "space_group": "I-42d", "property": "point defect", "of": {"defect": "Ga on Al's site"}, "method": {"name": "DD-RSH-CAM supercell at one k-point, with the atoms held where r²SCAN left them after a search in PBEsol, and corrected for its size", "program": "VASP 6.6.1, with our DFT code for the band gap and the permittivities, and pydefect 0.10.1 for the correction"}, "notes": ["An electron that might trap itself beside it wasn't sought. Only the nearest neighbours are listed, so longer bonds may be left out.", "The remaining notes are on the crystal's structure and ground state.", "The gap in r²SCAN is typically 20 to 30% too narrow, by our tests."], "caution": "Some of these results are doubtful; see the notes after them.", "values": {"host_band_gap_eV": 2.13, "stable_charges": [0], "transition_levels": []}, "structure": {"cell": {"a": 5.672, "c": 11.349}, "sites": [["Ga", "4a", 0, 0, 0], ["Al", "4b", 0, 0, 0.5], ["As", "8d", 0.2501, 0.25, 0.125]], "relaxed_in": "r²SCAN", "starting_structure": "a calculated one from the Alexandria database"}, "ground_state": {"method": "r²SCAN", "program": "our DFT code", "energy_above_hull_meV_per_atom": 4, "magnetic_order": "none"}, "notes_on_the_results": {"notes": ["Charges from +2 to −2 were calculated, in a supercell of 48 atoms whose images lie 10.6 Å apart. There, at one mean-value k-point, away from Γ, VASP relaxed 16 defect structures with PBEsol, and then, with r²SCAN, the best at each charge that the defect held. A relaxation stops, often at its first step in the second functional, once it is predicted to gain under 4 meV more in the first or 8 meV in the second, and that gain is counted. One that runs out of steps may have up to 50 meV left. The size correction (after Kumagai and Oba) uses a static permittivity of 11.7.", "VASP then ran DD-RSH-CAM on one of the defect's structures and on the perfect cell, with the atoms held. Those are the states that were stable in r²SCAN or might become so, and the hybrid hasn't tested any other charge. The valence-band top is the perfect cell's highest level, moved by r²SCAN's step from its k-point to the true top, and the gap of 2.1 eV is DD-RSH-CAM's by our DFT code. DD-RSH-CAM's share of exact exchange falls from 100% at short range to 10% at long range, which is the inverse of the crystal's electronic permittivity, and is half way between at 0.4 Å.", "The defect is neutral at every Fermi level, with no level found in the gap. No positive state was found to be stable in the gap. No negative state was found to be stable in the gap.", "Counting from the valence-band top, the study from r²SCAN's energies, in HSE06's gap of 2.1 eV, has no level in the gap.", "At a charge of 0, it has 4 As at 2.46 Å, where Al had 4 As at 2.46 Å.", "Another form of this crystal is 1 meV per atom lower, so this one may be unstable to a distortion that this supercell can't hold."], "on_the_method": {"known_error": "This sort of defect wasn't checked systematically, but donors' levels deeper than 0.1 eV were 0.4 eV from measured ones on average, and anion vacancies' 0.2 eV."}}, "run_times": {"this_property": ["Our DFT code, r²SCAN DFPT permittivity and Born charges with their ground state (8 atoms, 75 k-points, 7×7×7 k-mesh for the density and further k-points of its own for the field's response): 2.0 min on 4 vCPUs (AMD EPYC).", "Our DFT code, RPA@r²SCAN dielectric matrix at one q-point with its ground state (8 atoms, 4 k-points, 762 empty bands, 150 eV screening cutoff): 14 s on 16 vCPUs (AMD EPYC).", "Our DFT code, DD-RSH-CAM single point (8 atoms, 75 k-points): 30 s on 16 vCPUs (AMD EPYC).", "Our DFT code, DD-RSH-CAM's screened stand-in single point with band energies (8 atoms, 75 k-points, bands at 3 k-points): 57 s on 16 vCPUs (AMD EPYC).", "Our DFT code, r²SCAN single point (8 atoms, 75 k-points): 6 s on 4 vCPUs (AMD EPYC).", "Our DFT code, HSE06 single point with band energies (8 atoms, 75 k-points, bands at 3 k-points): 44 s on 16 vCPUs (AMD EPYC).", "Our DFT code, r²SCAN single point with band energies (8 atoms, 5×5×5 k-mesh, bands at 4 k-points): 7 s on 4 vCPUs (AMD EPYC).", "Our DFT code, r²SCAN DFPT Γ-point phonons, permittivity and Born charges with their ground state (8 atoms, 75 k-points, 7×7×7 k-mesh for the density and further k-points of its own for the field's response): 45 s on 16 vCPUs (AMD EPYC).", "pydefect, finite-size charge corrections, 14 runs: 2 to 3 s each on 4 vCPUs (AMD EPYC), summing to 29 s.", "Its runs, timed or not, include those on the perfect crystal, and the semilocal search for the defect's structures."]}}